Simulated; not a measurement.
{"formula": "SmCrO3", "space_group": "Pnma", "property": "phonon spectrum", "method": {"name": "harmonic phonons by finite displacements in r²SCAN+U", "program": "Our DFT code for the forces and phonopy 4.13 for the interpolation, with our own scripts for the force constants and sums", "known_error": "In our tests of r²SCAN on magnetic insulators, mostly with a U, the highest optical frequency at Γ, without any longitudinal shift, was typically 1% from the measured one and at worst 35% (17 crystals), and the entropy, which lacks the spins' part, up to 22% too low (4)."}, "notes": ["The force constants are from frozen waves at 8 distinct wavevectors, on a superlattice that is at least 10 Å across.", "The LO–TO splitting is from Born charges and ε∞ found by perturbation theory in our DFT code with PBEsol+U, on the crystal as relaxed in PBEsol+U, with a U of 2.8 eV on Cr, so the longitudinal modes and the highest frequency are less sure than the rest.", "The sums over the modes are given whether or not the crystal survives to each temperature, and leave out anharmonicity, thermal expansion and the spins' part.", "The sums also lack the part of the 4f electrons that are held in the core.", "An instability between the calculated wavevectors could be missed, as could a weak one to a uniform strain.", "The Debye temperature is that of a Debye spectrum with the same mean frequency, and can lie far from the usual one, which rests on the sound waves.", "The dispersion's lines are in the reciprocal axes of the conventional cell, and run from Γ up to the wave that doubles the primitive cell. A point with * is interpolated, which is least sure for the lowest branches, and can make a real mode imaginary. At ζ = 0 the longitudinal modes have their shift for that direction.", "Wavevectors q are in the reciprocal axes of the conventional cell.", "Our tests of these vibrations against measurement had no crystal with a partly filled 4f shell in the core.", "The remaining notes are on the crystal's structure and ground state.", "Sm is calculated as trivalent, with its 4f electrons held in the core, so their moment and levels are left out. Its PAW file is pslibrary's, regenerated with an added f projector that was set by agreement with VASP.", "Sm's empty 4f level may really lie below the conduction band, and narrow the gap.", "In our tests on oxides, the gap in r²SCAN with a U missed measured ones by 0.5 eV on average, and was about as often too wide as too narrow.", "r²SCAN+U can choose the wrong magnetic order, or give one to a crystal that really has none."], "caution": "The crystal's structure or ground state is in some doubt; see the notes after the results.", "values": {"has_imaginary_modes": false, "highest_frequency_cm-1": 715, "optical_frequencies_at_gamma_cm-1": [96, 108, 111, 128, 136, 142, 143, 161, 166, 184, 184, 193, 203, 205, 231, 249, 259, 277, 283, 310, 317, 321, 321, 327, 333, 357, 365, 368, 371, 373, 374, 378, 389, 393, 411, 418, 434, 450, 463, 466, 468, 470, 488, 522, 529, 539, 540, 553, 553, 560, 561, 563, 567, 573, 678, 692, 714], "frequencies_at_zone_boundary_cm-1": {"q = (0, 1/2, 0)": [73, 73, 78, 78, 118, 118, 121, 121, 142, 142, 150, 150, 186, 186, 197, 197, 238, 238, 259, 259, 282, 282, 311, 311, 312, 312, 332, 332, 361, 361, 364, 364, 376, 376, 392, 392, 395, 395, 434, 434, 466, 466, 468, 468, 505, 505, 522, 522, 534, 534, 551, 551, 566, 566, 569, 569, 695, 695, 707, 707], "q = (1/2, 0, 1/2)": [76, 76, 94, 94, 111, 111, 117, 117, 125, 125, 157, 157, 199, 199, 217, 217, 249, 249, 259, 259, 277, 277, 284, 284, 298, 298, 321, 321, 340, 340, 381, 381, 390, 390, 398, 398, 411, 411, 423, 423, 455, 455, 457, 457, 525, 525, 528, 528, 539, 539, 559, 559, 563, 563, 572, 572, 669, 669, 700, 700], "q = (1/2, 1/2, 1/2)": [87, 87, 87, 87, 108, 108, 108, 108, 140, 140, 140, 140, 233, 233, 233, 233, 251, 251, 251, 251, 265, 265, 265, 265, 312, 312, 312, 312, 356, 356, 356, 356, 401, 401, 401, 401, 415, 415, 415, 415, 453, 453, 453, 453, 532, 532, 532, 532, 545, 545, 545, 545, 572, 572, 572, 572, 692, 692, 692, 692], "q = (1/2, 1/2, 0)": [92, 92, 92, 92, 107, 107, 107, 107, 140, 140, 140, 140, 230, 230, 230, 230, 249, 249, 249, 249, 283, 283, 283, 283, 308, 308, 308, 308, 359, 359, 359, 359, 385, 385, 385, 385, 426, 426, 426, 426, 455, 455, 455, 455, 522, 522, 522, 522, 559, 559, 559, 559, 566, 566, 566, 566, 706, 706, 706, 706], "q = (0, 0, 1/2)": [93, 93, 94, 94, 102, 102, 125, 125, 129, 129, 146, 146, 199, 199, 231, 231, 252, 252, 255, 255, 280, 280, 283, 283, 288, 288, 332, 332, 349, 349, 354, 354, 388, 388, 397, 397, 413, 413, 422, 422, 448, 448, 458, 458, 526, 526, 546, 546, 549, 549, 557, 557, 564, 564, 567, 567, 691, 691, 707, 707], "q = (0, 1/2, 1/2)": [94, 94, 106, 106, 108, 108, 117, 117, 127, 127, 135, 135, 220, 220, 230, 230, 255, 255, 264, 264, 275, 275, 280, 280, 302, 302, 308, 308, 354, 354, 359, 359, 383, 383, 388, 388, 414, 414, 426, 426, 451, 451, 456, 456, 526, 526, 534, 534, 557, 557, 558, 558, 568, 568, 572, 572, 702, 702, 707, 707], "q = (1/2, 0, 0)": [94, 94, 95, 95, 110, 110, 125, 125, 132, 132, 132, 132, 194, 194, 238, 238, 240, 240, 257, 257, 273, 273, 296, 296, 312, 312, 319, 319, 338, 338, 370, 370, 383, 383, 400, 400, 403, 403, 445, 445, 449, 449, 462, 462, 512, 512, 537, 537, 554, 554, 556, 556, 564, 564, 566, 566, 693, 693, 704, 704]}, "dispersion_cm-1": {"(ζ, 0, 0)": {"ζ = 0": [0, 0, 0, 96, 108, 111, 129, 136, 142, 143, 161, 166, 184, 184, 193, 205, 228, 231, 249, 259, 277, 285, 310, 317, 321, 322, 327, 333, 357, 365, 368, 371, 373, 374, 378, 389, 411, 418, 434, 443, 450, 463, 466, 470, 488, 489, 522, 529, 540, 552, 553, 560, 561, 563, 567, 573, 678, 681, 692, 714], "ζ = 1/4*": [57, 57, 77, 100, 110, 114, 127, 129, 136, 140, 148, 149, 184, 204, 204, 223, 226, 242, 249, 254, 272, 280, 302, 311, 317, 323, 326, 327, 344, 359, 367, 370, 371, 382, 383, 395, 408, 413, 439, 447, 452, 458, 459, 469, 496, 498, 533, 543, 544, 546, 554, 559, 560, 562, 568, 574, 685, 685, 694, 714], "ζ = 1/2": [94, 94, 95, 95, 110, 110, 125, 125, 132, 132, 132, 132, 194, 194, 238, 238, 240, 240, 257, 257, 273, 273, 296, 296, 312, 312, 319, 319, 338, 338, 370, 370, 383, 383, 400, 400, 403, 403, 445, 445, 449, 449, 462, 462, 512, 512, 537, 537, 554, 554, 556, 556, 564, 564, 566, 566, 693, 693, 704, 704]}, "(0, ζ, 0)": {"ζ = 0": [0, 0, 0, 96, 108, 111, 128, 136, 142, 143, 161, 166, 184, 193, 203, 205, 223, 231, 249, 259, 277, 283, 310, 317, 321, 321, 327, 333, 365, 367, 371, 373, 374, 376, 378, 389, 393, 411, 418, 450, 463, 466, 469, 470, 484, 488, 522, 529, 539, 540, 553, 553, 561, 563, 567, 573, 678, 687, 692, 714], "ζ = 1/4*": [39, 43, 73, 94, 101, 110, 126, 132, 140, 144, 158, 159, 184, 191, 200, 200, 229, 235, 251, 275, 276, 276, 301, 316, 317, 319, 324, 345, 363, 364, 365, 365, 372, 381, 384, 388, 396, 404, 423, 444, 465, 466, 468, 469, 492, 497, 517, 531, 537, 543, 544, 558, 559, 564, 567, 573, 686, 691, 697, 714], "ζ = 1/2": [73, 73, 78, 78, 118, 118, 121, 121, 142, 142, 150, 150, 186, 186, 197, 197, 238, 238, 259, 259, 282, 282, 311, 311, 312, 312, 332, 332, 361, 361, 364, 364, 376, 376, 392, 392, 395, 395, 434, 434, 466, 466, 468, 468, 505, 505, 522, 522, 534, 534, 551, 551, 566, 566, 569, 569, 695, 695, 707, 707]}, "(0, 0, ζ)": {"ζ = 0": [0, 0, 0, 96, 108, 111, 128, 136, 142, 143, 161, 166, 184, 193, 203, 205, 222, 231, 249, 259, 277, 283, 310, 318, 321, 321, 327, 344, 357, 365, 368, 371, 373, 378, 379, 389, 393, 416, 418, 434, 463, 466, 469, 470, 487, 519, 522, 529, 539, 540, 553, 553, 560, 563, 567, 573, 677, 678, 692, 714], "ζ = 1/4*": [54, 58, 94, 95, 102, 111, 126, 130, 136, 136, 145, 157, 186, 211, 216, 218, 222, 238, 238, 261, 274, 282, 300, 308, 314, 316, 316, 351, 353, 357, 361, 361, 374, 382, 392, 396, 397, 408, 428, 428, 448, 460, 461, 464, 504, 531, 535, 537, 540, 548, 555, 555, 558, 563, 568, 574, 682, 687, 693, 715], "ζ = 1/2": [93, 93, 94, 94, 102, 102, 125, 125, 129, 129, 146, 146, 199, 199, 231, 231, 252, 252, 255, 255, 280, 280, 283, 283, 288, 288, 332, 332, 349, 349, 354, 354, 388, 388, 397, 397, 413, 413, 422, 422, 448, 448, 458, 458, 526, 526, 546, 546, 549, 549, 557, 557, 564, 564, 567, 567, 691, 691, 707, 707]}}, "density_of_states": {"bin_width_cm-1": 40, "percent_of_modes": [0, 2, 10, 8, 1, 7, 8, 9, 5, 10, 6, 7, 2, 12, 6, 0, 0, 6]}, "mean_frequency_cm-1": 358, "mean_frequency_by_element_cm-1": {"Sm": 138, "Cr": 328, "O": 441}, "debye_temperature_of_the_mean_frequency_K": 686, "widest_gap_cm-1": 94, "branch_groups": [{"branches": 12, "range_cm-1": [0, 166], "kinetic_energy_percent": {"Sm": 86}}, {"branches": 32, "range_cm-1": [184, 470], "kinetic_energy_percent": {"O": 64, "Cr": 31}}, {"branches": 12, "range_cm-1": [484, 575], "kinetic_energy_percent": {"O": 91}}, {"branches": 4, "range_cm-1": [669, 715], "kinetic_energy_percent": {"O": 93}}], "zero_point_energy_meV_per_atom": 66.5, "vibrational_free_energy_meV_per_atom": {"50 K": 66, "100 K": 65, "200 K": 57, "298 K": 41, "600 K": -42, "1000 K": -209}, "vibrational_entropy_J_per_K_mol_atoms": {"50 K": 1.1, "100 K": 4.2, "200 K": 11.7, "298 K": 18.6, "600 K": 33.6, "1000 K": 45.8}, "isochoric_heat_capacity_J_per_K_mol_atoms": {"50 K": 2.5, "100 K": 7.1, "200 K": 14.9, "298 K": 19.1, "600 K": 23.2, "1000 K": 24.3}, "isochoric_specific_heat_at_298_K_J_per_g_K": 0.382, "mean_on_site_force_constant_N_per_m": {"Sm": 218, "Cr": 373, "O": 203}, "rms_displacement_along_one_axis_at_298_K_Å": {"Sm": 0.064, "Cr": 0.053, "O": 0.072}, "rms_displacement_along_one_axis_at_0_K_Å": {"Sm": 0.031, "Cr": 0.034, "O": 0.053}, "rms_displacement_by_axis_at_298_K_Å": {"Sm": {"a": 0.063, "b": 0.062, "c": 0.065}, "Cr": {"a": 0.053, "b": 0.052, "c": 0.053}, "O": {"a": 0.072, "b": 0.072, "c": 0.071}}}, "structure": {"cell": {"a": 5.534, "b": 7.648, "c": 5.35}, "sites": [["Sm", "4c", 0.0565, 0.25, 0.4862], ["Cr", "4a", 0, 0, 0], ["O", "4c", 0.475, 0.25, 0.5904], ["O", "8d", 0.205, 0.5475, 0.7027]], "relaxed_in": "r²SCAN+U (U = 1 eV on Cr)", "starting_structure": "a calculated one from the Materials Project"}, "ground_state": {"method": "r²SCAN+U", "program": "our DFT code", "energy_above_hull_meV_per_atom": 0, "magnetic_order_without_4f_moments": "antiferromagnetic"}, "notes_on_the_results": {"notes": ["The optical frequencies at Γ are without the shift of the longitudinal modes, which takes none above the highest.", "The zone's boundary is listed only where a wave doubles the cell. The softest mode there has 72% of its kinetic energy on Sm, 14% on O and 14% on Cr, and moves the atoms mostly along c. Sm moves furthest.", "The forces are those of its calculated antiferromagnetic order at 0 K.", "The remaining notes are on the crystal's structure and ground state.", "Learned potentials relaxed some other structures of this formula and put them higher, and DFT didn't calculate them, so one may still be lower."]}, "run_times": {"this_property": ["Our DFT code, r²SCAN+U single point, 81 runs (spin-polarised): from 13 s (20 atoms, 64 k-points) to 52 s (40 atoms, 32 k-points) on 16 vCPUs (AMD EPYC), summing to 51 min.", "Our DFT code, PBEsol+U single point (20 atoms, 36 k-points, spin-polarised): 21 s on 4 vCPUs (AMD EPYC).", "Our DFT code, PBEsol+U single point (20 atoms, 200 k-points, spin-polarised): 24 s on 16 vCPUs (AMD EPYC).", "Our DFT code, PBEsol+U relaxation (20 atoms, 36 k-points, spin-polarised, 6 steps): 29 s on 16 vCPUs (AMD EPYC).", "Our DFT code, PBEsol+U single point with band energies, 2 runs (20 atoms, 200 k-points, spin-polarised): 29 s (bands at 51 k-points) and 35 s (bands at 101 k-points) on 16 vCPUs (AMD EPYC).", "Our DFT code, PBEsol+U DFPT permittivity and Born charges with their ground state (20 atoms, 72 k-points, 288-point k-mesh for the field's response in a reduced basis, spin-polarised): 3.8 min on 16 vCPUs (AMD EPYC).", "phonopy, phonon spectrum and thermal properties from given force constants (20 atoms): 4 s on 4 vCPUs (AMD EPYC).", "phonopy, phonon density of states from given force constants (20 atoms): 2 s on 4 vCPUs (AMD EPYC).", "phonopy, phonon dispersion from given force constants (20 atoms): 1 s on 4 vCPUs (AMD EPYC).", "Together these used 15 vCPU-hours."]}}